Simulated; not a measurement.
{"formula": "BiGaRuO6", "space_group": "P4_2nm", "property": "Bader charges", "method": {"name": "r²SCAN, with Bader's analysis of the density", "program": "our DFT code", "known_error": "In our tests on over 100 crystals, our DFT code's and VASP's mean charges of an element differed by 0.01 e in the median, and by about 0.3 e at most, in perchlorates, where our DFT code's match a calculation with all the electrons."}, "notes": ["Sites are numbered by element in the order of the structure's list, and are given only where an element's atoms differ by 0.05 e or more.", "A Bader charge is not an oxidation state: in a salt it's usually smaller, and in an alloy it also counts how the atoms share the space.", "Our own script averages the atoms' charges, and gives any maximum of the density on a bond between two like atoms of a non-metal or metalloid to those atoms.", "The values leave out spin–orbit coupling.", "The remaining notes are on the crystal's structure and ground state.", "The magnetic orders were compared without spin–orbit coupling, which is strong on Ru, and can change which is lowest.", "r²SCAN can choose the wrong magnetic order, or give one to a crystal that really has none."], "caution": "The crystal's structure or ground state is in some doubt; see the notes after the results.", "structure": {"cell": {"a": 4.68, "c": 9.48}, "sites": [["Bi", "2a", 0, 0, 0], ["Ga", "2a", 0, 0, 0.3314], ["Ru", "2a", 0, 0, 0.6664], ["O", "4c", 0.1785, 0.1785, 0.498], ["O", "4c", 0.1974, 0.1974, 0.8185], ["O", "4c", 0.2023, 0.2023, 0.1757]], "relaxed_in": "r²SCAN", "starting_structure": "a calculated one from the Alexandria database"}, "values": {"mean_charges_e": {"Bi": 2.49, "Ga": 2.04, "Ru": 2.02, "O": -1.09}, "charges_of_unlike_sites_e": {"O1": -1.12, "O2": -1.05, "O3": -1.1}, "mean_basin_volumes_Å3": {"Bi": 13.4, "Ga": 7.2, "Ru": 10.5, "O": 12.1}}, "ground_state": {"method": "r²SCAN", "program": "our DFT code", "energy_above_hull_meV_per_atom": 42, "magnetic_order": "antiferromagnetic"}, "notes_on_the_results": {"notes": ["The remaining notes are on the crystal's structure and ground state.", "The ground state's band edges weren't searched for again with spin–orbit coupling, so its gap with that may be too wide.", "Without a U, the gap in r²SCAN of a compound with moments on an open d shell can be several times too narrow."]}, "run_times": {"this_property": ["Our DFT code, r²SCAN single point with Bader charges (36 atoms, 256 k-points, spin-polarised): 67 s on 16 vCPUs (AMD EPYC)."]}}